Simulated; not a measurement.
{"formula": "Mn3CuAl4", "space_group": "P4/mmm", "property": "electric field gradients and quadrupole couplings", "method": {"name": "r²SCAN", "program": "dft", "known_error": "In our tests on 74 crystals, none a known magnet or with a U, 83 quadrupole couplings lay typically 10% from the measured ones, but small ones can be far off, and in four salts with nearly degenerate d orbitals Fe's Mössbauer splittings were mostly 1.6 to 3 times too large."}, "notes": ["The gradients are for atoms at rest. Vzz is the tensor's principal value of largest size. A coupling is the size of eQVzz/h, for the isotope's tabulated quadrupole moment Q (Stone, IAEA, INDC(NDS)-0833, 2021). A site's number counts its element's sites in the structure's order.", "The gradients are those of the magnetic state, whose order, uneven filling of the orbitals or slight distortion can give a site a gradient or an asymmetry that the structure's symmetry forbids. Where it makes a site's atoms differ, the largest is given. An NQR line leaves out the hyperfine field of that order, which would split it.", "The remaining notes are on the crystal's structure and ground state.", "r²SCAN can give a metal moments that are too large, or that the real one lacks, and can choose the wrong order.", "r²SCAN's large moments on Mn made several metals' volumes over 5% too large in our tests."], "caution": "Some of these results are doubtful; see the notes after them.", "structure": {"cell": {"a": 2.794, "c": 13.933}, "sites": [["Mn", "1a", 0, 0, 0], ["Mn", "2g", 0, 0, 0.2555], ["Cu", "1b", 0, 0, 0.5], ["Al", "2h", 0.5, 0.5, 0.1275], ["Al", "2h", 0.5, 0.5, 0.3813]], "relaxed_in": "r²SCAN", "starting_structure": "a guess, made by putting other elements into another crystal's structure, and relaxing or resizing it with learned potentials"}, "values": {"sites": {"Mn1": {"Vzz_1e21_V_per_m2": 4.73, "asymmetry": 0.0, "isotope": "55Mn", "quadrupole_coupling_size_MHz": 37.7, "highest_NQR_line_MHz": 11.3}, "Mn2": {"Vzz_1e21_V_per_m2": 4.83, "asymmetry": 0.0, "isotope": "55Mn", "quadrupole_coupling_size_MHz": 38.6, "highest_NQR_line_MHz": 11.6}, "Cu": {"Vzz_1e21_V_per_m2": 0.94, "asymmetry": 0.0, "Vzz_axis": "along c", "isotope": "63Cu", "quadrupole_coupling_size_MHz": 4.99, "highest_NQR_line_MHz": 2.49}, "Al1": {"Vzz_1e21_V_per_m2": -0.64, "asymmetry": 0.0, "isotope": "27Al", "quadrupole_coupling_size_MHz": 2.28, "highest_NQR_line_MHz": 0.685}, "Al2": {"Vzz_1e21_V_per_m2": -0.16, "asymmetry": 0.0, "isotope": "27Al", "quadrupole_coupling_size_MHz": 0.569, "highest_NQR_line_MHz": 0.171}}}, "ground_state": {"method": "r²SCAN", "program": "dft", "energy_above_hull_meV_per_atom": 1, "magnetic_order": "antiferromagnetic"}, "notes_on_the_results": {"notes": ["At Cu, a coarser mesh of k-points changes the gradient by 9%.", "By Löwdin's projections, Cu's d orbitals hold 9.71 electrons, and dxy + dx²−y² − (dxz + dyz)/2 − dz² is +0.01, with z along the axis of Vzz. These counts move charge from anions to cations, so they compare only between sites with like neighbours, and to about 0.03 electron. A positive imbalance makes Vzz more positive, but uneven p orbitals, which aren't counted, often outweigh it.", "At Mn1, Mn2, Al1 and Al2, a coarser mesh of k-points may change the gradient by up to a quarter, or by 0.04 × 10²¹ V/m² where it is small."]}, "run_times": {"this_property": ["r²SCAN single point with electric field gradients, 2 runs (16 atoms, spin-polarised): 22 s (392 k-points) and 45 s (1,024 k-points) on 16 vCPUs (AMD EPYC).", "r²SCAN single point (16 atoms, 400 k-points, spin-polarised): 26 s on 16 vCPUs (AMD EPYC).", "Together these used 25 vCPU-minutes."]}}